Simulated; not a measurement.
{"formula": "ZrAu5", "space_group": "C2/m", "property": "plasma frequency and Fermi velocity", "method": {"name": "r²SCAN", "program": "The DFT code and BoltzTraP2 26.3.1", "known_error": "In our tests on 28 metals, its plasma frequencies missed the measured ones by 13% in the median and were mostly too high, most of all in the magnets Fe and FeSn, at 1.7 and 2.6 times the measured."}, "notes": ["BoltzTraP2 interpolated the bands from 1418 irreducible k-points. The sums over the Fermi surface are at 300 K, without spin–orbit coupling. The plasma frequency is Drude's, unscreened. All electrons are taken to have one mean free path λ, which isn't calculated. Correlations that make electrons heavier are left out."], "caution": "The crystal's structure or ground state is in some doubt; see the notes after the results.", "values": {"plasma_frequency_eV": 4.7, "rms_fermi_velocity_1e5_m_per_s": 6.01, "resistivity_times_mean_free_path_1e-16_ohm_m2": 14.3, "lowest_plasma_frequency_eV": 4.14, "highest_plasma_frequency_eV": 5.37, "resistivity_times_mean_free_path_along_best_axis_1e-16_ohm_m2": 11.5, "resistivity_times_mean_free_path_along_worst_axis_1e-16_ohm_m2": 18.9}, "structure": {"cell": {"a": 9.258, "b": 3.954, "c": 6.249, "beta": 106.85}, "sites": [["Zr", "2a", 0, 0, 0], ["Au", "2c", 0, 0, 0.5], ["Au", "4i", 0.3294, 0, 0.1644], ["Au", "4i", 0.3428, 0, 0.6717]], "relaxed_in": "r²SCAN", "starting_structure": "a calculated one from the Alexandria database"}, "ground_state": {"method": "r²SCAN", "program": "dft", "energy_above_hull_meV_per_atom": 71, "magnetic_order": "none"}, "notes_on_the_results": {"notes": ["The plasma frequency is 5.37 eV at 7° from the normal to the ab plane, 4.51 along b and 4.14 at 7° from a, with a root mean square of 4.70. On their own k-mesh, these sums have 0.43 states per eV and atom at the Fermi level.", "The resistivity times λ is 11.5 × 10⁻¹⁶ Ω m² at 8° from c, 14.3 along b and 18.9 at 8° from the normal to the bc plane, with a harmonic mean of 14.3.", "The remaining notes are on the crystal's structure and ground state.", "Another structure of this formula, one from Alexandria in space group P-62m, lies 17 meV per atom below the crystal."]}, "run_times": {"this_property": ["r²SCAN single point with band energies, 6 runs (6 atoms, 480 k-points): from 7 s (bands at 320 k-points) to 22 s (bands at 518 k-points) on 16 vCPUs, summing to 79 s.", "BoltzTraP2, band interpolation and Boltzmann transport, 3 runs (6 atoms, 4 bands): from 7 s (218 irreducible k-points) to 12 s (1,418 irreducible k-points) on 4 vCPUs (Intel Xeon), summing to 27 s.", "Together these used 23 vCPU-minutes."]}}